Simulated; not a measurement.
{"formula": "Ni4Pd5", "space_group": "I4/mmm", "property": "band gap", "method": {"name": "HSE06, without phonons or spin–orbit coupling", "program": "dft", "known_error": "In our tests HSE06 closed several narrow gaps, of up to 0.3 eV, and an optical one of 0.75 eV. A zero can also be false where the real crystal has a lower symmetry."}, "notes": ["The remaining notes are on the crystal's structure and ground state.", "r²SCAN can give a metal moments that are too large, or that the real one lacks, and can choose the wrong order."], "values": {"band_gap_eV": 0.0}, "structure": {"cell": {"a": 7.889, "c": 3.839}, "sites": [["Ni", "8i", 0.3448, 0, 0], ["Pd", "2a", 0, 0, 0], ["Pd", "8h", 0.329, 0.329, 0]], "relaxed_in": "r²SCAN", "starting_structure": "a calculated one from the Alexandria database"}, "ground_state": {"method": "r²SCAN", "program": "dft", "energy_above_hull_meV_per_atom": 38, "band_gap_eV": 0.0, "magnetic_order": "ferromagnetic"}, "notes_on_the_results": {"notes": ["Neither spin has a gap at the Fermi level in HSE06.", "The remaining notes are on the crystal's structure and ground state.", "Another structure of this formula, one from Alexandria in space group Immm, lies 8 meV per atom below the crystal."]}, "run_times": {"this_property": ["HSE06 single point with band energies (9 atoms, 192 k-points, bands at 8 k-points, spin-polarised): 7.5 min on 16 vCPUs (AMD EPYC).", "HSE06 single point (9 atoms, 192 k-points, spin-polarised): 2.7 min on 16 vCPUs (AMD EPYC).", "Together these used 2.7 vCPU-hours."]}}